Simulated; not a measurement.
{"formula": "CuTi3Sn2(PO4)6", "space_group": "P1", "property": "band gap and magnetic moments under pressure", "method": {"name": "r²SCAN+U (U = 1.4 eV on Ti), from cells of slightly less and more volume with the shape and atoms relaxed, at 0 K", "program": "dft", "known_error": "In our tests of r²SCAN on nine mostly stiff crystals without moments, the gap's dE/d ln V was on average 1.0 eV from the measured one and its dE/dP 7 meV per GPa, though a soft crystal's error per GPa can be many times that, and those tests say nothing of a magnet's slopes."}, "notes": ["The slopes leave out spin–orbit coupling, which can change them.", "The remaining notes are on the crystal's structure and ground state.", "r²SCAN binds monovalent Cu in oxides too weakly against divalent Cu and the metal, by about 0.1 eV for each Cu atom in our test against measurement. So it makes Cu₂O unstable against CuO and Cu, though the real one is stable.", "r²SCAN+U can choose the wrong magnetic order, or give one to a crystal that really has none."], "caution": "Some of these results are doubtful; see the notes after them.", "structure": {"cell": {"a": 8.279, "b": 8.363, "c": 9.074, "alpha": 62.8, "beta": 63.97, "gamma": 60.42}, "sites": [["Cu", "1a", 0, 0, 0], ["Ti", "1a", 0.3263, 0.3005, 0.0733], ["Ti", "1a", 0.5347, 0.5082, 0.4543], ["Ti", "1a", 0.838, 0.8077, 0.5479], ["Sn", "1a", 0.1471, 0.1254, 0.5993], ["Sn", "1a", 0.7112, 0.6622, 0.9657], ["P", "1a", 0.1463, 0.4091, 0.763], ["P", "1a", 0.2154, 0.9039, 0.261], ["P", "1a", 0.4396, 0.6836, 0.7609], ["P", "1a", 0.6423, 0.2023, 0.2604], ["P", "1a", 0.7087, 0.1139, 0.7731], ["P", "1a", 0.9313, 0.6136, 0.2564], ["O", "1a", 0.0504, 0.8819, 0.4339], ["O", "1a", 0.1357, 0.4648, 0.2123], ["O", "1a", 0.1579, 0.413, 0.9239], ["O", "1a", 0.1597, 0.2101, 0.7843], ["O", "1a", 0.1872, 0.8715, 0.1242], ["O", "1a", 0.2164, 0.1052, 0.2095], ["O", "1a", 0.2403, 0.8472, 0.78], ["O", "1a", 0.2942, 0.4721, 0.6008], ["O", "1a", 0.4061, 0.7523, 0.3017], ["O", "1a", 0.4411, 0.5034, 0.9166], ["O", "1a", 0.4959, 0.1885, 0.2109], ["O", "1a", 0.503, 0.6473, 0.5904], ["O", "1a", 0.5291, 0.1318, 0.9249], ["O", "1a", 0.5459, 0.3825, 0.3168], ["O", "1a", 0.5923, 0.7521, 0.746], ["O", "1a", 0.6746, 0.2658, 0.6038], ["O", "1a", 0.6764, 0.0242, 0.4254], ["O", "1a", 0.7825, 0.9133, 0.7492], ["O", "1a", 0.7846, 0.5211, 0.3135], ["O", "1a", 0.8249, 0.2073, 0.1171], ["O", "1a", 0.8743, 0.123, 0.805], ["O", "1a", 0.8893, 0.7946, 0.1067], ["O", "1a", 0.9119, 0.6533, 0.4176], ["O", "1a", 0.9432, 0.5621, 0.7406]], "relaxed_in": "r²SCAN+U (U = 1.4 eV on Ti)", "starting_structure": "a calculated one from the Materials Project"}, "values": {"gap_slope_with_pressure_meV_per_GPa": 5.6, "gap_slope_with_log_volume_eV": -0.28, "least_direct_gap_slope_with_log_volume_eV": -0.35, "log_moment_slope_with_log_volume": null, "hydrostatic_bulk_modulus_GPa": 49.8}, "ground_state": {"method": "r²SCAN+U", "program": "dft", "energy_above_hull_meV_per_atom": 42, "band_gap_eV": 1.02, "band_gap_with_spin_orbit_eV": 1.02, "magnetic_order": "ferromagnetic", "kind_of_order_is_decided_in_this_method": false}, "notes_on_the_results": {"notes": ["With 2% less and more volume (steps of 0.02 in ln V), and the shape and atoms relaxed, in the same magnetic order, the pressure changes by +1.01 and −0.98 GPa, which is a bulk modulus of 49.8 GPa. Each 1% of volume changes a by 0.43%, b by 0.41% and c by 0.22%, and the angles too.", "The r²SCAN+U gap changes by +6 meV when squeezed and by −5 meV when stretched, so dE/d ln V is −0.28 eV and dE/dP is 5.6 meV per GPa.", "The least direct gap changes by +7 meV when squeezed and by −7 meV when stretched, so its dE/d ln V is −0.35 eV and its dE/dP is 7.1 meV per GPa.", "The moments are too weak for a slope, at 0.030 μB per atom. From the squeezed cell to the stretched one, the integral of the spin density's size is 0.030, 0.030 and 0.030 μB per atom.", "A slope of under 1 eV in the volume is within the method's error, so even its sign is unsure.", "The remaining notes are on the crystal's structure and ground state.", "The crystal's relaxation began in space group R3 with 36 atoms in the primitive cell, and didn't keep that symmetry.", "The magnetic order is undecided, since the lowest states are too close to rank with confidence. The spins lie 8.3 Å or more apart and hardly couple, so they would be paramagnetic at all but the lowest temperatures.", "The crystal has moments on Cu, which has no U, and in our tests on such compounds the gap in r²SCAN+U was typically a third of HSE06's."]}, "run_times": {"this_property": ["r²SCAN+U relaxation in a fixed cell, 11 runs (36 atoms, 100 k-points, spin-polarised): from 2.2 min (1 step) to 8.4 min (7 steps) on 16 vCPUs, summing to 68 min.", "r²SCAN+U single point with band energies, 3 runs (36 atoms, 100 k-points, bands at 51 k-points, spin-polarised): 1.8 to 3.0 min each on 16 vCPUs (Intel Xeon), summing to 7.0 min.", "Together these used 20 vCPU-hours."]}}